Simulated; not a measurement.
{"formula": "ZnSbF5", "space_group": "C2/c", "property": "effective masses", "method": {"name": "r²SCAN without spin–orbit coupling or phonons, as the bare bands' conductivity masses, averaged over each edge's carriers at 300 K", "program": "The DFT code and BoltzTraP2 26.3.1"}, "notes": ["A carrier's mass is the harmonic mean over directions.", "The distance to the next band is the least at one k-point, among the states within 0.1 eV of the edge.", "Spin–orbit coupling on its heavy atoms can change the masses markedly.", "Coordinates of k are in the reciprocal axes of the conventional cell.", "The remaining notes are on the crystal's structure and ground state.", "The gap of a halide in r²SCAN is typically 25 to 35% too narrow, by our tests."], "caution": "Some of these results are doubtful; see the notes after them.", "structure": {"cell": {"a": 8.247, "b": 6.887, "c": 7.644, "beta": 109.52}, "sites": [["Zn", "4a", 0, 0, 0], ["Sb", "4e", 0, 0.4947, 0.25], ["F", "4e", 0, 0.0602, 0.25], ["F", "8f", 0.051, 0.3044, 0.5881], ["F", "8f", 0.2511, 0.0619, 0.0832]], "relaxed_in": "r²SCAN", "starting_structure": "a calculated one from the Alexandria database"}, "values": {"electron_mass_mₑ": 5.1, "electron_masses_by_direction_mₑ": {"along c": 2.2, "along b": 8.3, "normal to the bc plane": 48}, "electron_density_of_states_mass_mₑ": 12, "effective_density_of_conduction_states_at_300_K_per_cm3": 1e+21, "conduction_bottom_at": "zone-boundary point k = (0.5, 0.5, 0)", "distance_to_the_next_conduction_band_eV": 0.1, "hole_mass_mₑ": 2.5, "hole_masses_by_direction_mₑ": {"at 7° from the normal to the bc plane": 1.1, "at 7° from c": 4.2, "along b": 14}, "hole_density_of_states_mass_mₑ": 6.2, "effective_density_of_valence_states_at_300_K_per_cm3": 3.9e+20, "valence_top_at": "zone-boundary point k = (0.5, 0.5, 0)", "distance_to_the_next_valence_band_eV": 0.26}, "ground_state": {"method": "r²SCAN", "program": "dft", "energy_above_hull_meV_per_atom": 64, "magnetic_order": "none"}, "notes_on_the_results": {"notes": ["The remaining notes are on the crystal's structure and ground state.", "Another structure of this formula, one from the Materials Project in space group P2_1/c, lies 28 meV per atom below the crystal."], "on_the_method": {"known_error": "We have no test on bands as narrow as its electrons', whose masses depend strongly on the functional, and whose real carriers often hop as small polarons, while in our tests the holes' masses of nine semiconductors were 13% off HSE06's."}}, "run_times": {"this_property": ["r²SCAN single point with band energies, 5 runs (14 atoms, 48 k-points): from 8 s (bands at 86 k-points) to 17 s (bands at 320 k-points) on 16 vCPUs (AMD EPYC), summing to 68 s.", "r²SCAN single point with band energies (14 atoms, 48 k-points, bands at 1 k-point): 8 s on 4 vCPUs (AMD EPYC).", "BoltzTraP2, band interpolation and Boltzmann transport (14 atoms, 4 bands, 592 irreducible k-points): 7 s on 4 vCPUs (AMD EPYC).", "Together these used 19 vCPU-minutes."]}}